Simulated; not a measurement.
{"step": "ScI2* + H* → ScI* + HI*", "face": "Al₃Sc(111)", "about": "Part of a network of reactions for the thermal atomic layer deposition of Al3Sc on itself. The slab was cut from the crystal at rev-vdW-DF2's lattice (a = 4.094 Å), and is 7.3 Å thick, with its lowest 50% of atoms held and Al and Sc outermost. In rev-vdW-DF2 it had the lowest surface energy of 9 endings of 5 low-index faces that aren't polar, each in its smallest cell, at chemical potentials midway between those of the film's equilibria with its two neighbouring solids. In rev-vdW-DF2's tests of this slab with Cl, CO and an adatom, a finer k-mesh than the energies' moved an energy of adsorption by up to 0.03 eV (2.3%), a wider cell (where the site was the same) by 0.04 eV (2.8%), and more held layers by 0.11 eV (7.6%), where the percentages are of those energies' mean size.", "method": "Plane-wave PAW DFT in our DFT code. rev-vdW-DF2 made the structures and vibrations, from starts that learned potentials proposed, and r²SCAN+rVV10, optB88-vdW and RPBE are single points on those structures. optB88-vdW is close kin to rev-vdW-DF2, so their agreement shows little, and RPBE has no dispersion, so it binds large fragments too weakly. A star marks what is adsorbed. Each fragment is alone in its cell on a clean face, where a film that grows is crowded and rough. Energies are electronic, with no zero-point energy unless they say so. The slab is Al48Sc16, with its lowest 32 atoms held, in a cell of 1.16 nm² by 22.5 Å, with a dipole correction. Its k-mesh is 2×2 shifted for structures and 3×3 shifted for energies, which are extrapolated from a Gaussian smearing of 0.2 eV. Each energy had a search for lower electronic states. rev-vdW-DF2's also tested for a magnet, and the other methods have spin only where it found one. Wavenumbers are with the slab held still, so by the reduced mass the stretch of a bond to one of its atoms is too low, by up to about half where that atom is much the lighter. Reactants and products are each at their lowest found, and apart, from runs that aren't among those timed here. Atoms count as bonded within 1.22 times the sum of their covalent radii plus 0.1 Å, and hollows of different stacking aren't told apart.", "search": "The learned potential PET-MAD began 36 scans and 80 guesses with the bonds half made, and refined the lowest. DFT tried 1 of the lowest paths, and a lower one may exist. Moves between sites and conformers are taken to be faster than the step. One calculator jumped between all these structures, which is the likely cause of any warning on its trajectory's energy.", "known_errors": ["Against 15 barriers of small molecules on Ru, Rh, Ir and NiAl, derived from measurements (three are those of functionals that match molecular beams, one of them RPBE), the mean absolute error was 0.41 eV (46% of the mean size) in rev-vdW-DF2, 0.50 (55%) in r²SCAN+rVV10, 0.35 (39%) in optB88-vdW and 0.16 (18%) in RPBE. On average rev-vdW-DF2 put the 7 from the gas 0.56 eV (77%) too low, the 5 splittings on the surface 0.29 eV (31%) too low and the 3 recombinations 0.28 eV (22%) too high. In rev-vdW-DF2, 29 differences between them of over 0.2 eV (0.87 on average) were 58% off, and 86% had the right sign. So rev-vdW-DF2 missed our pass mark (0.2 eV and 25%, with differences under 50% off and 85% right in sign). RPBE met it. Trends between faces are barely tested. No measured case had a halogen, a precursor or a large ligand, or was on Mo or a silicide.", "In all 26 whole reactions that were checked against tabulated enthalpies (of metal halides, carbonyls and RuO₄), all four methods put the way from the gaseous precursor to the film too far uphill, by a mean 1.6 to 1.9 eV a molecule (47% to 57% of the mean size). Their spread doesn't show this error, and how it's shared among the steps is unknown.", "A random 162 steps were searched again on PET-MAD alone, about three times as hard and from another seed. In rev-vdW-DF2 its top was over 0.1 eV lower (about 14% of a typical barrier) in 24, and that much higher in 11. Only 10 of the lower ones were converged saddles that lead to the products, and those were at most 0.5 eV lower.", "As a test of the program alone, VASP made r²SCAN+rVV10 single points on the same structures for 1099 steps of smaller fragments without spin. Its barriers differed from our DFT code's by a mean 0.004 eV (0.6% of their mean size), and by at most 0.03."], "outcome": "On the lowest proposed path DFT found no saddle, and its products relaxed straight back to the reactants. The path may rise further, so the barrier is a lower bound for it. The top is no stationary point: DFT relaxed it with its reacting coordinates held where PET-MAD's path was highest, and with springs on any other bond within the adsorbate that was about to part.", "top_above_the_reactants_eV": {"rev-vdW-DF2": 2.47, "r²SCAN+rVV10": 2.66, "optB88-vdW": 2.54, "RPBE": 2.44, "range": "0.22 eV, 9% of their mean size (0.19 eV without RPBE)"}, "reaction_energy_eV": {"rev-vdW-DF2": 2.61, "r²SCAN+rVV10": 2.82, "optB88-vdW": 2.68, "RPBE": 2.48, "range": "0.34 eV, 13% of their mean size (0.21 eV without RPBE)", "signs": "agree"}, "rates": {"about": "By transition-state theory, at kT/h over the highest in free energy of the top and the two sides, with no tunnelling, diffusion or count of equivalent paths. Where two fragments meet, a constant is per site, and is to be multiplied by both coverages. The adsorbate's atoms vibrate harmonically on a rigid slab, with imaginary modes and those under 50 cm⁻¹ raised to that, which understates the entropy of what is loosely bound.", "°C": [200, 300, 400], "forward": {"rev-vdW-DF2_zero_point_change_to_the_top_eV": -0.06, "rev-vdW-DF2_prefactor_over_the_top_at_300_°C_per_s": "3.4e+13", "log10_rate_constant_per_s": {"rev-vdW-DF2": [-13.8, -8.8, -5.3], "r²SCAN+rVV10": [-16.0, -10.7, -6.9], "optB88-vdW": [-14.5, -9.4, -5.8], "RPBE": [-12.4, -7.7, -4.3], "range": [3.6, 3.0, 2.6], "range_without_RPBE": [2.2, 1.9, 1.6]}}, "backward": "In every method its free energy only falls, so it's at the theory's ceiling of kT/h, about 1e13 per s."}, "in_rev-vdW-DF2": {"apart": {"ScI2*": "Sc to 3 Al; I to 1 Sc (×2)", "H*": "H to 2 Al and 1 Sc", "ScI*": "Sc to 3 Al and 1 Sc; I to 1 Sc", "HI*": "I to 1 Sc"}, "along_the_path": {"before": {"eV_against_the_top_on_the_structures_mesh": -2.28, "parting_Sc1–I2_Å": 2.79, "forming_I2–H4_Å": 3.08, "bonded": "Sc to 3 Al and 1 Sc; I to 1 Sc (×2); H to 2 Al and 1 Sc"}, "top": {"eV_against_the_top_on_the_structures_mesh": 0.0, "parting_Sc1–I2_Å": 4.86, "forming_I2–H4_Å": 1.75, "bonded": "Sc to 3 Al and 1 Sc; I to 1 Sc (×2); H to 1 Sc"}}, "at_the_top": {"bonds_to_the_slab_Å": {"Sc1–Al(s)": [2.69, 2.77, 2.95], "Sc1–Sc(s)": [3.51], "I2–Sc(s)": [3.06], "I3–Sc(s)": [3.1], "H4–Sc(s)": [2.18]}, "own_bonds_Å": {"Sc1–I3": 2.76, "I2–H4": 1.75}, "bader_charge_e": -0.03, "bader_charges_e": {"Sc1": 1.21, "I2": -0.27, "I3": -0.65, "H4": -0.32}, "work_function_eV": {"clean": 4.43, "with_it": 4.13}, "d_band_centre_of_the_bonded_atoms_when_clean_eV": 1.95, "largest_move_of_a_slab_atom_Å": 0.24, "wavenumbers_cm-1": "358i 18i 24 24 38 45 63 116 196 238 579 1086", "structure_Å": "Sc1 0.00 0.00 2.03; I2 3.67 3.10 2.80; I3 0.09 -2.56 3.05; H4 2.60 3.61 1.51; Sc(s) 0.15 -2.83 -0.04; Al(s) 0.13 2.10 -0.05; Al(s) 1.69 -0.39 -0.13; Al(s) -1.42 -0.43 -0.22; Sc(s) 3.05 2.16 -0.05"}}, "notes": ["In rev-vdW-DF2, r²SCAN+rVV10, optB88-vdW, RPBE the top lies below the reactants or the products, so the barrier is only the rise to the higher of those."], "run_times": ["a search for a fragment's poses with the learned potential PET-MAD (67 atoms): 329 s on 16 vCPUs (AMD EPYC).", "a search for a step's saddles with the learned potential PET-MAD (68 atoms): 1,572 s on 16 vCPUs (Intel Xeon).", "rev-vdW-DF2 search for a saddle and its ends in our DFT code, with the learned potential PET-MAD choosing the steps (68 atoms): 374 s on 16 vCPUs (AMD EPYC).", "rev-vdW-DF2 relaxation of a slab in our DFT code (64 atoms): 17 s on 16 vCPUs (AMD EPYC).", "rev-vdW-DF2 single point on a slab in our DFT code, with a search for lower electronic states, 3 runs (64 to 68 atoms): 12 to 189 s each on 16 vCPUs (AMD EPYC).", "r²SCAN+rVV10 single point on a slab in our DFT code, with a search for lower electronic states, 2 runs (64 to 68 atoms): 69 to 106 s each on 16 vCPUs (AMD EPYC).", "optB88-vdW single point on a slab in our DFT code, with a search for lower electronic states, 2 runs (64 to 68 atoms): 29 to 40 s each on 16 vCPUs (AMD EPYC).", "RPBE single point on a slab in our DFT code, with a search for lower electronic states, 2 runs (64 to 68 atoms): 25 to 29 s each on 16 vCPUs (AMD EPYC).", "rev-vdW-DF2 force constants of an adsorbate by finite differences in our DFT code (68 atoms): 249 s on 16 vCPUs (AMD EPYC)."]}